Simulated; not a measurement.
{"formula": "Pd2BiSb", "space_group": "Pbcm", "property": "electric field gradients and quadrupole couplings", "method": {"name": "r²SCAN", "program": "our DFT code", "known_error": "In our tests on 74 crystals, 83 quadrupole couplings of various elements lay typically 10% from the measured ones, and within 25% four times in five, though small ones can be far off."}, "notes": ["The gradients are for atoms at rest. Vzz is the tensor's principal value of largest size. A coupling is the size of eQVzz/h, for the isotope's tabulated quadrupole moment Q (Stone, IAEA, INDC(NDS)-0833, 2021, and for Bi arXiv:2503.19488). A site's number counts its element's sites in the structure's order. The gradients are calculated with harder PAW data than usual, which can change the gradients at elements other than Bi by about a tenth.", "Spin–orbit coupling is left out, which can move the gradients at and beside Bi and Sb. In our tests it moved some heavy elements' by next to nothing, and Bi's in Bi₂Se₃ by over half."], "caution": "Some of these results are doubtful; see the notes after them.", "structure": {"cell": {"a": 8.365, "b": 7.234, "c": 5.719}, "sites": [["Pd", "4c", 0.1089, 0.25, 0], ["Pd", "4c", 0.6426, 0.25, 0], ["Bi", "4d", 0.377, 0.0901, 0.25], ["Sb", "4d", 0.1253, 0.5755, 0.25]], "relaxed_in": "r²SCAN", "starting_structure": "a calculated one from the Alexandria database"}, "values": {"sites": {"Pd1": {"Vzz_1e21_V_per_m2": -5.1, "asymmetry": 0.03, "isotope": "105Pd", "quadrupole_coupling_size_MHz": 81.4, "highest_NQR_line_MHz": 24.4}, "Pd2": {"Vzz_1e21_V_per_m2": -5.47, "asymmetry": 0.04, "isotope": "105Pd", "quadrupole_coupling_size_MHz": 87.3, "highest_NQR_line_MHz": 26.2}, "Bi": {"Vzz_1e21_V_per_m2": 7.97, "asymmetry": 0.88, "Vzz_axis": "along c", "isotope": "209Bi", "quadrupole_coupling_size_MHz": 81.3, "highest_NQR_line_MHz": 12.7}, "Sb": {"Vzz_1e21_V_per_m2": 3.8, "asymmetry": 0.73, "isotope": "121Sb", "quadrupole_coupling_size_MHz": 49.8, "highest_NQR_line_MHz": 13.8}}}, "ground_state": {"method": "r²SCAN", "program": "our DFT code", "energy_above_hull_meV_per_atom": 0, "magnetic_order": "none"}, "notes_on_the_results": {"notes": ["At Bi, a coarser mesh of k-points changes the gradient by 7%.", "By Löwdin's projections, Bi's p orbital along the axis of Vzz holds 1.03 electrons, and the two across it 1.06 each on average. These counts move charge from anions to cations, so they compare only between sites with like neighbours, and to about 0.03 electron. In our tests an imbalance of under 0.2 electron followed the gradient poorly.", "The gradient at Pd1 and Pd2 is what is left of large parts that cancel. In our repeats of gradients over 0.3 × 10²¹ V/m² that passed our other checks, our DFT code's and VASP's sizes differed by over a quarter at 3 of 36 sites of Pd and 12 of 55 of Pt.", "At Pd1, Pd2 and Sb, a coarser mesh of k-points may change the gradient by up to a quarter, or by 0.04 × 10²¹ V/m² where it is small.", "Where the asymmetry is near 1, Vzz's sign and axis say little."]}, "run_times": {"this_property": ["Our DFT code, r²SCAN single point with electric field gradients, 2 runs (16 atoms, 800 eV cutoff): 38 s (280 k-points) and 52 s (588 k-points) on 16 vCPUs (AMD EPYC).", "Our DFT code, r²SCAN single point (16 atoms, 280 k-points): 20 s on 16 vCPUs (AMD EPYC).", "Together these used 29 vCPU-minutes."]}}